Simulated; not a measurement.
{"formula": "CsBi2CuS4", "space_group": "Cmc2_1", "property": "Bader charges", "method": {"name": "r²SCAN+rVV10, with Bader's analysis of the density", "program": "our DFT code", "known_error": "In our tests on over 100 crystals, our DFT code's and VASP's mean charges of an element differed by 0.01 e in the median, and by about 0.3 e at most, in perchlorates, where our DFT code's match a calculation with all the electrons."}, "notes": ["Sites are numbered by element in the order of the structure's list, and are given only where an element's atoms differ by 0.05 e or more.", "A Bader charge is not an oxidation state: in a salt it's usually smaller, and in an alloy it also counts how the atoms share the space.", "Our own script averages the atoms' charges, and gives any maximum of the density on a bond between two like atoms of a non-metal or metalloid to those atoms.", "The values leave out spin–orbit coupling.", "The remaining notes are on the crystal's structure and ground state.", "The ground state's two gaps alone don't show whether spin–orbit coupling has inverted the bands.", "r²SCAN+rVV10 puts Cu's and Ag's filled d levels too high, so such a compound's gap is typically 0.6 to 1.1 eV too narrow, and can close.", "With spin–orbit coupling a gap in r²SCAN+rVV10 is usually too narrow, unless the bands are inverted, so it needn't be nearer the real one than the gap without."], "values": {"mean_charges_e": {"Cs": 0.8, "Bi": 1.35, "Cu": 0.48, "S": -1.0}, "charges_of_unlike_sites_e": {"S1": -1.05, "S2": -0.98, "S3": -0.97, "S4": -0.99}, "mean_basin_volumes_Å3": {"Cs": 34.6, "Bi": 22.6, "Cu": 14.0, "S": 28.3}}, "structure": {"cell": {"a": 4.054, "b": 14.155, "c": 14.423}, "sites": [["Cs", "4a", 0, 0.1038, 0], ["Bi", "4a", 0, 0.3591, 0.1984], ["Bi", "4a", 0, 0.3718, 0.8102], ["Cu", "4a", 0, 0.1603, 0.5063], ["S", "4a", 0, 0.0033, 0.7575], ["S", "4a", 0, 0.2568, 0.6395], ["S", "4a", 0, 0.258, 0.3571], ["S", "4a", 0, 0.4099, 0.9932]], "relaxed_in": "r²SCAN+rVV10", "starting_structure": "a measured one from the Crystallography Open Database"}, "ground_state": {"method": "r²SCAN+rVV10", "program": "our DFT code", "energy_above_hull_meV_per_atom": 3, "magnetic_order": "none"}, "run_times": {"this_property": ["Our DFT code, r²SCAN+rVV10 single point with Bader charges (16 atoms, 96 k-points): 24 s on 16 vCPUs (AMD EPYC)."]}}